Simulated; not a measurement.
{"formula": "YCuS2", "space_group": "Pnma", "property": "Seebeck coefficient against doping and temperature", "of": {"carriers": "electrons"}, "method": {"name": "Boltzmann equation at a constant relaxation time, on HSE06's bands with spin–orbit coupling, as our own script fitted them to its levels and r²SCAN's", "program": "The DFT code and BoltzTraP2 26.3.1"}, "notes": ["BoltzTraP2 interpolated the bands from 275 k-points that symmetry leaves distinct, and misses further points near the edges by about 2 meV.", "Each mass is that of one parabolic band with as many electrons and the same conductivity or Seebeck coefficient.", "While one sign of carrier conducts, the coefficient depends on how the relaxation time changes with energy, and not on its length. The second set of values has scattering in proportion to the density of states, which in doped crystals missed measurements by more, nearly always falling short, and sometimes had the wrong sign.", "The highest power factor is sought among the dopings of 10¹⁷ to 10²¹ per cm³ that give the coefficient the carriers' own sign, and leave the Fermi level within 0.5 eV of the gap.", "Doping only moves the Fermi level in the static crystal's bands, which is crude at 10²¹ per cm³. Phonon drag and polarons are left out, and whether the crystal can be so doped or so heated isn't calculated.", "The remaining notes are on the crystal's structure and ground state.", "r²SCAN puts Cu's and Ag's filled d levels too high, so such a compound's gap is typically 0.6 to 1.1 eV too narrow, and can close."], "caution": "Some of these results are doubtful; see the notes after them.", "structure": {"cell": {"a": 13.454, "b": 3.946, "c": 6.245}, "sites": [["Y", "4c", 0.1345, 0.25, 0.0023], ["Cu", "4c", 0.4565, 0.25, 0.1218], ["S", "4c", 0.2979, 0.25, 0.2562], ["S", "4c", 0.4612, 0.25, 0.7461]], "relaxed_in": "r²SCAN", "starting_structure": "a measured one from the Crystallography Open Database"}, "values": {"net_doping_per_cm3": [1e+18, 1e+19, 1e+20, 1e+21], "seebeck_coefficient_microvolt_per_K": {"300 K": [-604, -406, -213, -54], "600 K": [-680, -482, -285, -107], "900 K": [-727, -529, -331, -147]}, "seebeck_coefficient_with_scattering_by_density_of_states_microvolt_per_K": {"300 K": [-557, -361, -180, -43], "600 K": [-647, -449, -255, -75], "900 K": [-689, -491, -294, -105]}, "seebeck_coefficient_by_axis_microvolt_per_K": {"a": {"300 K": [-590, -392, -197, -44], "600 K": [-691, -494, -301, -191], "900 K": [-791, -593, -399, -233]}, "b": {"300 K": [-610, -412, -219, -56], "600 K": [-683, -485, -288, -102], "900 K": [-724, -526, -328, -137]}, "c": {"300 K": [-562, -364, -169, -6], "600 K": [-623, -425, -228, -59], "900 K": [-675, -477, -281, -121]}}, "conductivity_over_relaxation_time_1e18_per_ohm_m_s": {"300 K": [0.033, 0.33, 3.3, 29], "600 K": [0.031, 0.31, 3.1, 28], "900 K": [0.029, 0.29, 2.9, 27]}, "conductivity_over_relaxation_time_by_axis_1e18_per_ohm_m_s": {"a": {"300 K": [0.0073, 0.073, 0.7, 4.0], "600 K": [0.0062, 0.062, 0.61, 6.0], "900 K": [0.007, 0.07, 0.71, 8.3]}, "b": {"300 K": [0.083, 0.83, 8.3, 80], "600 K": [0.081, 0.81, 8.0, 75], "900 K": [0.075, 0.75, 7.5, 69]}, "c": {"300 K": [0.0096, 0.095, 0.85, 3.1], "600 K": [0.006, 0.059, 0.55, 2.9], "900 K": [0.0043, 0.043, 0.41, 2.7]}}, "fermi_level_above_the_conduction_band_bottom_eV": {"300 K": [-0.12, -0.06, 0.01, 0.15], "600 K": [-0.29, -0.17, -0.04, 0.14], "900 K": [-0.48, -0.3, -0.11, 0.12]}, "conductivity_mass_in_electron_masses": {"300 K": [0.85, 0.85, 0.86, 0.97], "600 K": [0.91, 0.91, 0.92, 1.0], "900 K": [0.97, 0.97, 0.98, 1.1]}, "seebeck_mass_in_electron_masses": {"300 K": [2.4, 2.4, 2.3, 1.8], "600 K": [2.1, 2.1, 2.1, 1.9], "900 K": [2.0, 2.0, 2.0, 2.0]}, "highest_power_factor_over_relaxation_time_1e10_W_per_m_K2_s": {"300 K": 16, "600 K": 35, "900 K": 58}, "doping_at_that_power_factor_per_cm3": {"300 K": 2e+20, "600 K": 5e+20, "900 K": 9e+20}, "seebeck_coefficient_at_that_power_factor_microvolt_per_K": {"300 K": -156, "600 K": -160, "900 K": -155}, "gap_of_these_bands_eV": 2.66}, "ground_state": {"method": "r²SCAN", "program": "dft", "energy_above_hull_meV_per_atom": 0, "magnetic_order": "none"}, "notes_on_the_results": {"notes": ["The bands are r²SCAN's, corrected by a fit to HSE06's own levels at 50 k-points. Near the edges the fit misses a point that is left out of it by about 17 meV, on average.", "The bands have a gap of 2.66 eV, against a gap of 1.90 eV in r²SCAN with spin–orbit coupling.", "Within 0.3 eV of their bottom, the conduction bands have minima at a point near k = (0, 0, 0.3) (2 valleys), at the zone-boundary point k = (0.5, 0, 0.5) (one valley, 0.03 eV higher), at a point near k = (0, 0.46, 0.05) (one valley, 0.22 eV higher) and at the zone-boundary point k = (0, 0.5, 0) (one valley, 0.23 eV higher). Here k is in the reciprocal axes of the conventional cell. Near the valence band's top the fit misses one of HSE06's own levels by 53 meV. Valleys with a barrier of under 15 meV between them count as one.", "The values without an axis are for grains of all orientations side by side. It can conduct under 5% as well along c as it does at best, so the coefficient there is of little use."], "on_the_method": {"known_error": "In our only tests with gaps over 1 eV in r²SCAN, on three oxides and TiCoSb, whose gaps reach 2.2 eV, it fell short of all 14 measured coefficients, typically by a third."}}, "run_times": {"this_property": ["r²SCAN+SOC single point with band energies, 8 runs (16 atoms, 30 k-points): from 12 s (bands at 8 k-points) to 1.9 min (bands at 68 k-points) on 16 vCPUs, summing to 5.5 min.", "Gaussian-process model of a hybrid's correction to the bands, 4 runs: 2 to 3 s each on 4 vCPUs (AMD EPYC), summing to 10 s.", "HSE06+SOC single point with band energies, 6 runs (16 atoms, 18 k-points, light settings): from 95 s (bands at 6 k-points) to 2.4 min (bands at 9 k-points) on 32 vCPUs (AMD EPYC), summing to 12 min.", "BoltzTraP2, band interpolation and Boltzmann transport (16 atoms, 17 bands, 275 irreducible k-points): 3 s on 4 vCPUs (AMD EPYC).", "BoltzTraP2, band interpolation and search for valleys (16 atoms, 17 bands, 275 irreducible k-points): 2 s on 4 vCPUs (AMD EPYC).", "Together these used 7.8 vCPU-hours."]}}